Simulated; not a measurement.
{"formula": "Sc4RhAgGa2", "space_group": "R-3m", "property": "relaxed structure and formation energy", "method": {"name": "r²SCAN", "program": "dft", "known_error": "On alloys and other crystals with few anions or none in our tests, it missed measured formation enthalpies by 0.05 eV per atom and volumes by 1.5% on average. Its competing phases and elements may have used any of our builds. Put on one zero, their energies agreed within 0.13 meV per atom in nine of ten, but about one magnetic run in fifty ended in another state."}, "notes": ["A learned potential took the relaxation's first steps, and DFT finished it. No distortion of lower symmetry was looked for, except any that an order of spins or orbitals brings, so the crystal may be unstable against one.", "The hull is built from a list of measured and predicted phases of these elements, in the same method. Most of those were relaxed by a learned potential and then loosely by DFT, which in a few left the potential's cell as it was.", "In our tests the cohesive energies of 22 transition metals missed by 0.4 eV per atom on average, and a compound carries its elements' errors in proportion.", "The states at the Fermi level are averaged over about 0.1 eV.", "A label such as Sc1 counts that element's sites, in the structure's order.", "The formation energy is relative to hcp Sc (ferromagnetic in r²SCAN, unlike the real metal; the moments lower that metal by about 40 meV per Sc atom), fcc Rh, fcc Ag and α-Ga.", "Our list of phases has no other structure of this formula, so none was compared."], "structure": {"cell": {"a": 4.717, "c": 23.06}, "sites": [["Sc", "6c", 0, 0, 0.1202], ["Sc", "6c", 0, 0, 0.3715], ["Rh", "3a", 0, 0, 0], ["Ag", "3b", 0, 0, 0.5], ["Ga", "6c", 0, 0, 0.2468]], "relaxed_in": "r²SCAN", "before_relaxation": {"source": "a calculated one from the Alexandria database", "space_group": "R-3m", "cell": {"a": 4.74, "c": 23.186}, "sites": [["Sc", "6c", 0, 0, 0.12], ["Sc", "6c", 0, 0, 0.3714], ["Rh", "3a", 0, 0, 0], ["Ag", "3b", 0, 0, 0.5], ["Ga", "6c", 0, 0, 0.2467]]}}, "values": {"formation_energy_eV_per_atom": -0.656, "energy_above_hull_meV_per_atom": 39, "cohesive_energy_eV_per_atom": 4.42, "band_gap_eV": 0.0, "states_at_fermi_level_per_eV_per_atom": 0.55, "unenhanced_sommerfeld_coefficient_mJ_per_K2_per_mol_of_atoms": 1.29, "density_g_per_cm3": 5.94, "volume_Å3_per_atom": 18.51, "magnetic_order": "none", "dimensions_of_bonding": 3, "is_polar": false, "nearest_neighbours_Å": {"Sc–Rh": 2.77, "Sc–Ga": 2.83, "Sc–Ag": 2.93}, "neighbours": {"Sc1": "1 Rh at 2.77 Å, 4 Ga (3 at 2.83 and 1 at 2.92 Å), 3 Ag at 2.93 Å and 6 Sc (3 at 3.32 and 3 at 3.47 Å)", "Sc2": "3 Rh at 2.86 Å, 4 Ga (1 at 2.88 and 3 at 2.94 Å), 1 Ag at 2.96 Å and 6 Sc (3 at 3.24 and 3 at 3.32 Å)", "Rh": "8 Sc (2 at 2.77 and 6 at 2.86 Å) [cube]", "Ag": "8 Sc (6 at 2.93 and 2 at 2.96 Å) and 6 Ga at 3.29 Å", "Ga": "8 Sc at 2.83 to 2.94 Å and 3 Ag at 3.29 Å"}, "shortest_distances_of_other_pairs_Å": {"Rh–Ga": 3.38}, "lowest_mixture_of_other_formulas": [{"formula": "Sc3Ga2", "space_group": "I4/mcm", "share_of_atoms": 0.312, "formation_energy_eV_per_atom": -0.643, "structure_is_from": "the Materials Project"}, {"formula": "ScGa", "space_group": "Cmcm", "share_of_atoms": 0.25, "formation_energy_eV_per_atom": -0.683, "structure_is_from": "the Materials Project"}, {"formula": "ScRh", "space_group": "Pm-3m", "share_of_atoms": 0.25, "formation_energy_eV_per_atom": -1.075, "structure_is_from": "the Materials Project"}, {"formula": "ScAg2", "space_group": "I4/mmm", "share_of_atoms": 0.188, "formation_energy_eV_per_atom": -0.292, "structure_is_from": "the Materials Project"}], "energy_above_that_mixture_meV_per_atom": 39}, "notes_on_the_results": {"notes": ["No lower state came from starting with parallel or opposed spins."]}, "run_times": {"relaxation_and_ground_state": ["The learned potential PET-MAD, first guess at the structure, which DFT may not use (8 atoms): 11 s on 4 vCPUs (AMD EPYC).", "r²SCAN single point, 7 runs: from 8 s (8 atoms, 256 k-points, light settings) to 28 s (16 atoms, 128 k-points, spin-polarised, light settings) on 4 vCPUs (AMD EPYC), summing to 1.8 min.", "r²SCAN single point, 2 runs (16 atoms, 128 k-points, spin-polarised, light settings): 17 to 23 s each on 16 vCPUs.", "r²SCAN relaxation (8 atoms, 256 k-points, 5 steps): 20 s on 4 vCPUs (AMD EPYC).", "r²SCAN single point with band energies (8 atoms, 338 k-points, bands at 154 k-points): 9 s on 16 vCPUs (AMD EPYC).", "Together these used 22 vCPU-minutes."]}}